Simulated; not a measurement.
{"formula": "BiCrCl6", "space_group": "C2", "property": "altermagnetism and spin splitting", "method": {"name": "r²SCAN+U+rVV10 (U = 1 eV on Cr)", "program": "dft", "known_error": "Its classing of a given order agreed with a second analysis for all 137 antiferromagnets in our tests, so it is as sure as the calculated order and structure."}, "notes": ["These values belong to the calculated collinear order, which may well not be the real one, and another order would have others.", "In the calculated order, spins are opposed in all of the Cr–Cr pairs at 6.18 Å and in none at 6.50 Å. The real crystal's pattern can be another.", "The values leave out spin–orbit coupling.", "The remaining notes are on the crystal's structure and ground state.", "In our tests on five chlorides and bromides, the gap in r²SCAN with a U was up to 1.5 eV too narrow.", "r²SCAN+U+rVV10 can choose the wrong magnetic order, or give one to a crystal that really has none."], "structure": {"cell": {"a": 6.504, "b": 11.319, "c": 6.182, "beta": 110.58}, "sites": [["Bi", "2a", 0, 0, 0], ["Cr", "2a", 0, 0.3317, 0], ["Cl", "4c", 0.2182, 0.3297, 0.7656], ["Cl", "4c", 0.2269, 0.1868, 0.2464], ["Cl", "4c", 0.2246, 0.4792, 0.2434]], "relaxed_in": "r²SCAN+U+rVV10 (U = 1 eV on Cr)", "starting_structure": "a calculated one from the Open Quantum Materials Database"}, "values": {"is_altermagnet": false, "largest_spin_moment_within_a_sphere_μB": 2.73}, "ground_state": {"method": "r²SCAN+U+rVV10", "program": "dft", "energy_above_hull_meV_per_atom": 30, "magnetic_order": "antiferromagnetic"}, "notes_on_the_results": {"notes": ["It isn't an altermagnet, since a translation takes one spin's atoms to the other's, which makes the two spins' bands the same at every k-point. None of the orders that were searched is one."]}}